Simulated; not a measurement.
{"series": "The ions of ZrCl2X, in the gas", "what_changes": "the ligand X", "about": "These values are gathered from the members' own records, and the series may have further members that aren't given here. A pair of members is compared in the methods that have both. The methods disagree on it if two put it in opposite orders, each by more than any stated margin, and it's otherwise too close to tell if one is within that margin. Signs are counted likewise. A percentage is null where the mean size is within the margin. Agreement between methods doesn't show that they're right.", "quantities": [{"quantity": "the vertical ionisation energy, in eV", "methods_and_checks": ["Single points in PySCF, in a triple-zeta basis with diffuse functions (quadruple zeta for CCSD(T)), on ωB97X-D3(BJ) structures, with a shared spin–orbit shift and, unless the value is vertical, zero-point energy. A member may never have been made. The check that follows covers only the members that are marked as within it. On 24 measured vertical ionisation energies of transition metals' compounds (d⁰ and d¹⁰ halides and oxides, metallocenes and two carbonyls), ωB97M-V is off by a mean of 0.22 eV (2.3%), which passes the limit of 5% that was set beforehand, as do its trends."], "members": [{"member": "ZrCpCl2 (X = Cp)", "ωB97M-V": 6.97, "PBE0-D3(BJ)": 6.95, "r²SCAN-D4": 6.95, "B2GP-PLYP-D3(BJ)": 6.91, "CCSD(T)": 6.99}, {"member": "ZrHCl2 (X = H)", "ωB97M-V": 8.01, "PBE0-D3(BJ)": 8.0, "r²SCAN-D4": 7.97, "B2GP-PLYP-D3(BJ)": 8.0, "CCSD(T)": 8.02}, {"member": "ZrMeCl2 (X = Me)", "ωB97M-V": 7.63, "PBE0-D3(BJ)": 7.61, "r²SCAN-D4": 7.57, "B2GP-PLYP-D3(BJ)": 7.62, "CCSD(T)": 7.67}, {"member": "ZrEtCl2 (X = Et)", "note": "ZrEtCl2 has 1 further Zr–C contact at a bonding distance (2.58 Å) and 1 further Zr–H contact at a bonding distance (2.15 Å).", "ωB97M-V": 6.9, "PBE0-D3(BJ)": 6.9, "r²SCAN-D4": 6.87, "B2GP-PLYP-D3(BJ)": 6.85, "CCSD(T)": 6.91}, {"member": "ZrFCl2 (X = F)", "note": "It's within the check.", "ωB97M-V": 8.13, "PBE0-D3(BJ)": 8.13, "r²SCAN-D4": 8.06, "B2GP-PLYP-D3(BJ)": 8.1, "CCSD(T)": 8.13}, {"member": "ZrCl3 (X = Cl)", "note": "It's within the check.", "ωB97M-V": 8.09, "PBE0-D3(BJ)": 8.06, "r²SCAN-D4": 8.0, "B2GP-PLYP-D3(BJ)": 8.03, "CCSD(T)": 8.08}, {"member": "ZrCl2Br (X = Br)", "note": "It's within the check.", "ωB97M-V": 8.03, "PBE0-D3(BJ)": 7.98, "r²SCAN-D4": 7.92, "B2GP-PLYP-D3(BJ)": 7.94, "CCSD(T)": 8.0}, {"member": "ZrCl2I (X = I)", "note": "It's within the check.", "ωB97M-V": 7.92, "PBE0-D3(BJ)": 7.83, "r²SCAN-D4": 7.77, "B2GP-PLYP-D3(BJ)": 7.77, "CCSD(T)": 7.82}, {"member": "ZrCl2(NH2) (X = NH2, amido)", "ωB97M-V": 7.29, "PBE0-D3(BJ)": 7.28, "r²SCAN-D4": 7.24, "B2GP-PLYP-D3(BJ)": 7.25, "CCSD(T)": 7.29}, {"member": "ZrCl2(NMe2) (X = NMe2, dimethylamido)", "ωB97M-V": 6.93, "PBE0-D3(BJ)": 6.9, "r²SCAN-D4": 6.87, "B2GP-PLYP-D3(BJ)": 6.84, "CCSD(T)": 6.91}, {"member": "ZrCl2(NEtMe) (X = NEtMe, ethylmethylamido)", "ωB97M-V": 6.89, "PBE0-D3(BJ)": 6.86, "r²SCAN-D4": 6.83, "B2GP-PLYP-D3(BJ)": 6.8, "CCSD(T)": 6.87}, {"member": "ZrCl2(NEt2) (X = NEt2, diethylamido)", "ωB97M-V": 6.84, "PBE0-D3(BJ)": 6.8, "r²SCAN-D4": 6.77, "B2GP-PLYP-D3(BJ)": 6.74}, {"member": "ZrCl2(OH) (X = OH, hydroxo)", "ωB97M-V": 7.6, "PBE0-D3(BJ)": 7.61, "r²SCAN-D4": 7.56, "B2GP-PLYP-D3(BJ)": 7.58, "CCSD(T)": 7.62}, {"member": "ZrCl2(OMe) (X = OMe, methoxo)", "ωB97M-V": 7.38, "PBE0-D3(BJ)": 7.37, "r²SCAN-D4": 7.32, "B2GP-PLYP-D3(BJ)": 7.32, "CCSD(T)": 7.37}, {"member": "ZrCl2(OEt) (X = OEt, ethoxo)", "ωB97M-V": 7.31, "PBE0-D3(BJ)": 7.29, "r²SCAN-D4": 7.24, "B2GP-PLYP-D3(BJ)": 7.24, "CCSD(T)": 7.3}, {"member": "ZrCl2(OiPr) (X = OiPr, isopropoxo)", "ωB97M-V": 7.25, "PBE0-D3(BJ)": 7.23, "r²SCAN-D4": 7.18, "B2GP-PLYP-D3(BJ)": 7.18, "CCSD(T)": 7.25}, {"member": "ZrCl2(OtBu) (X = OtBu, tert-butoxo)", "ωB97M-V": 7.2, "PBE0-D3(BJ)": 7.17, "r²SCAN-D4": 7.13, "B2GP-PLYP-D3(BJ)": 7.12}], "agreement": {"margin": 0.05, "all methods": {"on_each_member's_sign": {"agree": 17, "disagree": 0}, "on_each_pair's_order": {"agree": 122, "disagree": 0, "too_close_to_tell": 14}}, "PBE0-D3(BJ) against ωB97M-V": {"on_each_member's_sign": {"agree": 17, "disagree": 0}, "on_each_pair's_order": {"agree": 124, "disagree": 0, "too_close_to_tell": 12}, "mean_difference": -0.0235, "mean_absolute_difference_as_percent_of_the_mean_size": 0.3, "mean_absolute_difference_in_changes_between_members_as_percent_of_their_mean_size": 4.5}, "r²SCAN-D4 against ωB97M-V": {"on_each_member's_sign": {"agree": 17, "disagree": 0}, "on_each_pair's_order": {"agree": 124, "disagree": 0, "too_close_to_tell": 12}, "mean_difference": -0.0659, "mean_absolute_difference_as_percent_of_the_mean_size": 0.9, "mean_absolute_difference_in_changes_between_members_as_percent_of_their_mean_size": 6.0}, "B2GP-PLYP-D3(BJ) against ωB97M-V": {"on_each_member's_sign": {"agree": 17, "disagree": 0}, "on_each_pair's_order": {"agree": 124, "disagree": 0, "too_close_to_tell": 12}, "mean_difference": -0.0635, "mean_absolute_difference_as_percent_of_the_mean_size": 0.9, "mean_absolute_difference_in_changes_between_members_as_percent_of_their_mean_size": 7.6}, "CCSD(T) against ωB97M-V": {"on_each_member's_sign": {"agree": 15, "disagree": 0}, "on_each_pair's_order": {"agree": 95, "disagree": 0, "too_close_to_tell": 10}, "mean_difference": -0.00667, "mean_absolute_difference_as_percent_of_the_mean_size": 0.3, "mean_absolute_difference_in_changes_between_members_as_percent_of_their_mean_size": 5.9}}}, {"quantity": "the adiabatic ionisation energy, in eV", "methods_and_checks": ["Single points in PySCF, in a triple-zeta basis with diffuse functions (quadruple zeta for CCSD(T)), on ωB97X-D3(BJ) structures, with a shared spin–orbit shift and, unless the value is vertical, zero-point energy. A member may never have been made. Each ion has the lowest form that any start reached. Other isomers weren't searched for, and may lie lower. The check that follows covers only the members that are marked as within it. On 23 measured adiabatic ionisation energies of transition metals' compounds (small oxides, carbonyls, Cp compounds and three monofluorides), ωB97M-V is off by a mean of 0.22 eV (2.9%), which passes the limit of 5% that was set beforehand, as do its trends."], "members": [{"member": "ZrCpCl2 (X = Cp)", "ωB97M-V": 6.91, "PBE0-D3(BJ)": 6.87, "r²SCAN-D4": 6.89, "B2GP-PLYP-D3(BJ)": 6.85, "CCSD(T)": 6.93}, {"member": "ZrHCl2 (X = H)", "ωB97M-V": 7.66, "PBE0-D3(BJ)": 7.61, "r²SCAN-D4": 7.58, "B2GP-PLYP-D3(BJ)": 7.63, "CCSD(T)": 7.65}, {"member": "ZrMeCl2 (X = Me)", "ωB97M-V": 7.32, "PBE0-D3(BJ)": 7.25, "r²SCAN-D4": 7.22, "B2GP-PLYP-D3(BJ)": 7.28, "CCSD(T)": 7.34}, {"member": "ZrEtCl2 (X = Et)", "note": "ZrEtCl2 has 1 further Zr–C contact at a bonding distance (2.58 Å) and 1 further Zr–H contact at a bonding distance (2.15 Å).", "ωB97M-V": 6.78, "PBE0-D3(BJ)": 6.76, "r²SCAN-D4": 6.76, "B2GP-PLYP-D3(BJ)": 6.74, "CCSD(T)": 6.8}, {"member": "ZrFCl2 (X = F)", "ωB97M-V": 7.91, "PBE0-D3(BJ)": 7.87, "r²SCAN-D4": 7.82, "B2GP-PLYP-D3(BJ)": 7.89, "CCSD(T)": 7.93}, {"member": "ZrCl3 (X = Cl)", "ωB97M-V": 7.89, "PBE0-D3(BJ)": 7.81, "r²SCAN-D4": 7.77, "B2GP-PLYP-D3(BJ)": 7.83, "CCSD(T)": 7.88}, {"member": "ZrCl2Br (X = Br)", "ωB97M-V": 7.84, "PBE0-D3(BJ)": 7.75, "r²SCAN-D4": 7.71, "B2GP-PLYP-D3(BJ)": 7.75, "CCSD(T)": 7.82}, {"member": "ZrCl2I (X = I)", "ωB97M-V": 7.77, "PBE0-D3(BJ)": 7.64, "r²SCAN-D4": 7.61, "B2GP-PLYP-D3(BJ)": 7.61, "CCSD(T)": 7.7}, {"member": "ZrCl2(NH2) (X = NH2, amido)", "ωB97M-V": 7.15, "PBE0-D3(BJ)": 7.11, "r²SCAN-D4": 7.09, "B2GP-PLYP-D3(BJ)": 7.11, "CCSD(T)": 7.17}, {"member": "ZrCl2(NMe2) (X = NMe2, dimethylamido)", "ωB97M-V": 6.82, "PBE0-D3(BJ)": 6.78, "r²SCAN-D4": 6.77, "B2GP-PLYP-D3(BJ)": 6.74, "CCSD(T)": 6.81}, {"member": "ZrCl2(NEtMe) (X = NEtMe, ethylmethylamido)", "note": "ZrCl2(NEtMe)⁺ has 1 new Zr–C contact at a bonding distance (2.51 Å). So this value isn't comparable with an intact ion's.", "ωB97M-V": 6.59, "PBE0-D3(BJ)": 6.54, "r²SCAN-D4": 6.54, "B2GP-PLYP-D3(BJ)": 6.51, "CCSD(T)": 6.59}, {"member": "ZrCl2(NEt2) (X = NEt2, diethylamido)", "note": "ZrCl2(NEt2)⁺ has 1 new Zr–C contact at a bonding distance (2.48 Å). So this value isn't comparable with an intact ion's.", "ωB97M-V": 6.49, "PBE0-D3(BJ)": 6.44, "r²SCAN-D4": 6.45, "B2GP-PLYP-D3(BJ)": 6.41}, {"member": "ZrCl2(OH) (X = OH, hydroxo)", "ωB97M-V": 7.4, "PBE0-D3(BJ)": 7.35, "r²SCAN-D4": 7.32, "B2GP-PLYP-D3(BJ)": 7.38, "CCSD(T)": 7.43}, {"member": "ZrCl2(OMe) (X = OMe, methoxo)", "ωB97M-V": 7.17, "PBE0-D3(BJ)": 7.11, "r²SCAN-D4": 7.08, "B2GP-PLYP-D3(BJ)": 7.1, "CCSD(T)": 7.16}, {"member": "ZrCl2(OEt) (X = OEt, ethoxo)", "ωB97M-V": 7.08, "PBE0-D3(BJ)": 7.02, "r²SCAN-D4": 6.99, "B2GP-PLYP-D3(BJ)": 7.01, "CCSD(T)": 7.08}, {"member": "ZrCl2(OiPr) (X = OiPr, isopropoxo)", "ωB97M-V": 7.01, "PBE0-D3(BJ)": 6.94, "r²SCAN-D4": 6.91, "B2GP-PLYP-D3(BJ)": 6.93, "CCSD(T)": 7.01}, {"member": "ZrCl2(OtBu) (X = OtBu, tert-butoxo)", "ωB97M-V": 6.96, "PBE0-D3(BJ)": 6.89, "r²SCAN-D4": 6.85, "B2GP-PLYP-D3(BJ)": 6.87}], "agreement": {"margin": 0.05, "all methods": {"on_each_member's_sign": {"agree": 17, "disagree": 0}, "on_each_pair's_order": {"agree": 128, "disagree": 0, "too_close_to_tell": 8}}, "PBE0-D3(BJ) against ωB97M-V": {"on_each_member's_sign": {"agree": 17, "disagree": 0}, "on_each_pair's_order": {"agree": 129, "disagree": 0, "too_close_to_tell": 7}, "mean_difference": -0.0594, "mean_absolute_difference_as_percent_of_the_mean_size": 0.8, "mean_absolute_difference_in_changes_between_members_as_percent_of_their_mean_size": 5.0}, "r²SCAN-D4 against ωB97M-V": {"on_each_member's_sign": {"agree": 17, "disagree": 0}, "on_each_pair's_order": {"agree": 128, "disagree": 0, "too_close_to_tell": 8}, "mean_difference": -0.0818, "mean_absolute_difference_as_percent_of_the_mean_size": 1.1, "mean_absolute_difference_in_changes_between_members_as_percent_of_their_mean_size": 8.3}, "B2GP-PLYP-D3(BJ) against ωB97M-V": {"on_each_member's_sign": {"agree": 17, "disagree": 0}, "on_each_pair's_order": {"agree": 129, "disagree": 0, "too_close_to_tell": 7}, "mean_difference": -0.0653, "mean_absolute_difference_as_percent_of_the_mean_size": 0.9, "mean_absolute_difference_in_changes_between_members_as_percent_of_their_mean_size": 6.8}, "CCSD(T) against ωB97M-V": {"on_each_member's_sign": {"agree": 15, "disagree": 0}, "on_each_pair's_order": {"agree": 100, "disagree": 0, "too_close_to_tell": 5}, "mean_difference": 0.0, "mean_absolute_difference_as_percent_of_the_mean_size": 0.2, "mean_absolute_difference_in_changes_between_members_as_percent_of_their_mean_size": 5.0}}}, {"quantity": "the adiabatic electron affinity, in eV", "methods_and_checks": ["Single points in PySCF, in a triple-zeta basis with diffuse functions (quadruple zeta for CCSD(T)), on ωB97X-D3(BJ) structures, with a shared spin–orbit shift and, unless the value is vertical, zero-point energy. A member may never have been made. Each ion has the lowest form that any start reached. Other isomers weren't searched for, and may lie lower. The check that follows covers only the members that are marked as within it. On 36 measured adiabatic electron affinities of transition metals' compounds (mostly oxides and carbonyls, with only two halides), ωB97M-V is off by a mean of 0.20 eV (9.8%), which passes the limit of 12% that was set beforehand, as do its trends."], "members": [{"member": "ZrCpCl2 (X = Cp)", "note": "The singlet of ZrCpCl2⁻ lies too close to its triplet to be sure of its spin.", "ωB97M-V": 0.92, "PBE0-D3(BJ)": 0.97, "r²SCAN-D4": 0.98, "B2GP-PLYP-D3(BJ)": 0.85, "CCSD(T)": 0.9}, {"member": "ZrHCl2 (X = H)", "note": "The singlet of ZrHCl2⁻ lies too close to its triplet to be sure of its spin.", "ωB97M-V": 1.3, "PBE0-D3(BJ)": 1.33, "r²SCAN-D4": 1.33, "B2GP-PLYP-D3(BJ)": 1.22, "CCSD(T)": 1.28}, {"member": "ZrMeCl2 (X = Me)", "note": "The triplet of ZrMeCl2⁻ lies too close to its singlet to be sure of its spin.", "ωB97M-V": 1.09, "PBE0-D3(BJ)": 0.99, "r²SCAN-D4": 1.01, "B2GP-PLYP-D3(BJ)": 1.07, "CCSD(T)": 1.19}, {"member": "ZrEtCl2 (X = Et)", "note": "ZrEtCl2 has 1 further Zr–C contact at a bonding distance (2.58 Å) and 1 further Zr–H contact at a bonding distance (2.15 Å). ZrEtCl2⁻ has 1 stretched or broken Zr–H bond (3.39 Å). So this value isn't comparable with an intact ion's. The triplet of ZrEtCl2⁻ lies too close to its singlet to be sure of its spin.", "ωB97M-V": 1.0, "PBE0-D3(BJ)": 0.88, "r²SCAN-D4": 0.9, "B2GP-PLYP-D3(BJ)": 0.99, "CCSD(T)": 1.11}, {"member": "ZrFCl2 (X = F)", "note": "The methods disagree on the spin of ZrFCl2⁻: the triplet is lower in r²SCAN-D4, by up to 0.02 eV. The relaxed ZrFCl2⁻ is taken as the singlet in every method.", "ωB97M-V": 1.3, "PBE0-D3(BJ)": 1.12, "r²SCAN-D4": 1.05, "B2GP-PLYP-D3(BJ)": 1.25, "CCSD(T)": 1.36}, {"member": "ZrCl3 (X = Cl)", "note": "The methods disagree on the spin of ZrCl3⁻: the triplet is lower in PBE0-D3(BJ), by up to 0.02 eV. The relaxed ZrCl3⁻ is taken as the singlet in every method. In the reference determinant of B2GP-PLYP-D3(BJ), ZrCl3⁻ is a mixture of spins (⟨S²⟩ is 0.62, against 0.00 for a pure singlet), which makes B2GP-PLYP-D3(BJ) less sure.", "ωB97M-V": 1.42, "PBE0-D3(BJ)": 1.29, "r²SCAN-D4": 1.28, "B2GP-PLYP-D3(BJ)": 1.3, "CCSD(T)": 1.45}, {"member": "ZrCl2Br (X = Br)", "note": "The methods disagree on the spin of ZrCl2Br⁻: the triplet is lower in PBE0-D3(BJ) and r²SCAN-D4, by up to 0.07 eV. The relaxed ZrCl2Br⁻ is taken as the singlet in every method. In ωB97M-V, ZrCl2Br⁻ is a mixture of spins (⟨S²⟩ is 0.33, against 0.00 for a pure singlet), and no energy is corrected for that.", "ωB97M-V": 1.46, "PBE0-D3(BJ)": 1.34, "r²SCAN-D4": 1.34, "B2GP-PLYP-D3(BJ)": 1.33, "CCSD(T)": 1.43}, {"member": "ZrCl2I (X = I)", "note": "The singlet of ZrCl2I⁻ lies too close to its triplet to be sure of its spin.", "ωB97M-V": 1.6, "PBE0-D3(BJ)": 1.57, "r²SCAN-D4": 1.54, "B2GP-PLYP-D3(BJ)": 1.46, "CCSD(T)": 1.52}, {"member": "ZrCl2(NH2) (X = NH2, amido)", "ωB97M-V": 0.92, "PBE0-D3(BJ)": 0.75, "r²SCAN-D4": 0.8, "B2GP-PLYP-D3(BJ)": 0.91, "CCSD(T)": 1.02}, {"member": "ZrCl2(NMe2) (X = NMe2, dimethylamido)", "ωB97M-V": 0.83, "PBE0-D3(BJ)": 0.67, "r²SCAN-D4": 0.62, "B2GP-PLYP-D3(BJ)": 0.79, "CCSD(T)": 0.91}, {"member": "ZrCl2(NEtMe) (X = NEtMe, ethylmethylamido)", "ωB97M-V": 0.82, "PBE0-D3(BJ)": 0.66, "r²SCAN-D4": 0.62, "B2GP-PLYP-D3(BJ)": 0.79, "CCSD(T)": 0.91}, {"member": "ZrCl2(NEt2) (X = NEt2, diethylamido)", "ωB97M-V": 0.83, "PBE0-D3(BJ)": 0.65, "r²SCAN-D4": 0.61, "B2GP-PLYP-D3(BJ)": 0.78}, {"member": "ZrCl2(OH) (X = OH, hydroxo)", "ωB97M-V": 1.0, "PBE0-D3(BJ)": 0.87, "r²SCAN-D4": 0.82, "B2GP-PLYP-D3(BJ)": 0.98, "CCSD(T)": 1.09}, {"member": "ZrCl2(OMe) (X = OMe, methoxo)", "ωB97M-V": 0.95, "PBE0-D3(BJ)": 0.8, "r²SCAN-D4": 0.79, "B2GP-PLYP-D3(BJ)": 0.91, "CCSD(T)": 1.02}, {"member": "ZrCl2(OEt) (X = OEt, ethoxo)", "ωB97M-V": 0.94, "PBE0-D3(BJ)": 0.79, "r²SCAN-D4": 0.73, "B2GP-PLYP-D3(BJ)": 0.9, "CCSD(T)": 1.02}, {"member": "ZrCl2(OiPr) (X = OiPr, isopropoxo)", "ωB97M-V": 0.94, "PBE0-D3(BJ)": 0.78, "r²SCAN-D4": 0.73, "B2GP-PLYP-D3(BJ)": 0.9, "CCSD(T)": 1.02}, {"member": "ZrCl2(OtBu) (X = OtBu, tert-butoxo)", "ωB97M-V": 0.95, "PBE0-D3(BJ)": 0.78, "r²SCAN-D4": 0.73, "B2GP-PLYP-D3(BJ)": 0.89}], "agreement": {"margin": 0.05, "all methods": {"on_each_member's_sign": {"agree": 17, "disagree": 0}, "on_each_pair's_order": {"agree": 101, "disagree": 7, "too_close_to_tell": 28}}, "PBE0-D3(BJ) against ωB97M-V": {"on_each_member's_sign": {"agree": 17, "disagree": 0}, "on_each_pair's_order": {"agree": 106, "disagree": 2, "too_close_to_tell": 28}, "mean_difference": -0.119, "mean_absolute_difference_as_percent_of_the_mean_size": 12.0, "mean_absolute_difference_in_changes_between_members_as_percent_of_their_mean_size": 26.7}, "r²SCAN-D4 against ωB97M-V": {"on_each_member's_sign": {"agree": 17, "disagree": 0}, "on_each_pair's_order": {"agree": 104, "disagree": 2, "too_close_to_tell": 30}, "mean_difference": -0.141, "mean_absolute_difference_as_percent_of_the_mean_size": 14.1, "mean_absolute_difference_in_changes_between_members_as_percent_of_their_mean_size": 37.0}, "B2GP-PLYP-D3(BJ) against ωB97M-V": {"on_each_member's_sign": {"agree": 17, "disagree": 0}, "on_each_pair's_order": {"agree": 110, "disagree": 0, "too_close_to_tell": 26}, "mean_difference": -0.0559, "mean_absolute_difference_as_percent_of_the_mean_size": 5.2, "mean_absolute_difference_in_changes_between_members_as_percent_of_their_mean_size": 16.6}, "CCSD(T) against ωB97M-V": {"on_each_member's_sign": {"agree": 15, "disagree": 0}, "on_each_pair's_order": {"agree": 87, "disagree": 0, "too_close_to_tell": 18}, "mean_difference": 0.0493, "mean_absolute_difference_as_percent_of_the_mean_size": 6.3, "mean_absolute_difference_in_changes_between_members_as_percent_of_their_mean_size": 23.0}}}, {"quantity": "the peak of the total cross section for ionisation by electrons, in Å²", "methods_and_checks": ["The binary-encounter-Bethe (BEB) model, on PySCF's Hartree–Fock orbitals with its threshold moved to DFT's ionisation energy, or on G₀W₀'s levels from ωB97X-D3(BJ). Both have core potentials beyond Ne. On 1 measured peak cross section of a transition metal's compound, BEB on Hartree–Fock's levels is off by 0.30 Å² (2.0%), but that is too few to judge."], "members": [{"member": "ZrCpCl2 (X = Cp)", "BEB on Hartree–Fock's levels": 20.7, "BEB on G₀W₀'s levels": 23.4}, {"member": "ZrHCl2 (X = H)", "BEB on Hartree–Fock's levels": 11.0, "BEB on G₀W₀'s levels": 12.2}, {"member": "ZrMeCl2 (X = Me)", "BEB on Hartree–Fock's levels": 13.6, "BEB on G₀W₀'s levels": 15.2}, {"member": "ZrEtCl2 (X = Et)", "note": "ZrEtCl2 has 1 further Zr–C contact at a bonding distance (2.58 Å) and 1 further Zr–H contact at a bonding distance (2.15 Å).", "BEB on Hartree–Fock's levels": 16.1, "BEB on G₀W₀'s levels": 18.2}, {"member": "ZrFCl2 (X = F)", "BEB on Hartree–Fock's levels": 10.8, "BEB on G₀W₀'s levels": 12.3}, {"member": "ZrCl3 (X = Cl)", "BEB on Hartree–Fock's levels": 13.1, "BEB on G₀W₀'s levels": 14.7}, {"member": "ZrCl2Br (X = Br)", "BEB on Hartree–Fock's levels": 13.9, "BEB on G₀W₀'s levels": 15.6}, {"member": "ZrCl2I (X = I)", "BEB on Hartree–Fock's levels": 15.2, "BEB on G₀W₀'s levels": 16.8}, {"member": "ZrCl2(NH2) (X = NH2, amido)", "BEB on Hartree–Fock's levels": 13.0, "BEB on G₀W₀'s levels": 14.7}, {"member": "ZrCl2(NMe2) (X = NMe2, dimethylamido)", "BEB on Hartree–Fock's levels": 17.9, "BEB on G₀W₀'s levels": 20.3}, {"member": "ZrCl2(NEtMe) (X = NEtMe, ethylmethylamido)", "BEB on Hartree–Fock's levels": 20.4, "BEB on G₀W₀'s levels": 23.1}, {"member": "ZrCl2(NEt2) (X = NEt2, diethylamido)", "BEB on Hartree–Fock's levels": 22.8, "BEB on G₀W₀'s levels": 25.9}, {"member": "ZrCl2(OH) (X = OH, hydroxo)", "BEB on Hartree–Fock's levels": 12.1, "BEB on G₀W₀'s levels": 13.7}, {"member": "ZrCl2(OMe) (X = OMe, methoxo)", "BEB on Hartree–Fock's levels": 14.5, "BEB on G₀W₀'s levels": 16.4}, {"member": "ZrCl2(OEt) (X = OEt, ethoxo)", "BEB on Hartree–Fock's levels": 16.8, "BEB on G₀W₀'s levels": 19.1}, {"member": "ZrCl2(OiPr) (X = OiPr, isopropoxo)", "BEB on Hartree–Fock's levels": 19.2, "BEB on G₀W₀'s levels": 21.9}, {"member": "ZrCl2(OtBu) (X = OtBu, tert-butoxo)", "BEB on Hartree–Fock's levels": 21.6, "BEB on G₀W₀'s levels": 24.6}], "agreement": {"BEB on G₀W₀'s levels against BEB on Hartree–Fock's levels": {"on_each_member's_sign": {"agree": 17, "disagree": 0}, "on_each_pair's_order": {"agree": 134, "disagree": 1, "too_close_to_tell": 1}, "mean_difference": 2.08, "mean_absolute_difference_as_percent_of_the_mean_size": 13.0, "mean_absolute_difference_in_changes_between_members_as_percent_of_their_mean_size": 15.2}}}, {"quantity": "the mean static electronic polarisability, in Å³", "methods_and_checks": ["ωB97M-V without its VV10 term, in PySCF, with all electrons in x2c-TZVPPall and diffuse functions. The polarisability is the electronic part alone, from the dipole in small static fields. The check that follows covers only the members that are marked as within it. On 16 measured polarisabilities (of hydrides, halides, three metallocenes and OsO4), ωB97M-V is off by a mean of 0.31 Å³ (3.6%), which passes the limit of 6% that was set beforehand, as do its trends."], "members": [{"member": "ZrCpCl2 (X = Cp)", "ωB97M-V": 17.8}, {"member": "ZrHCl2 (X = H)", "ωB97M-V": 11.5}, {"member": "ZrMeCl2 (X = Me)", "ωB97M-V": 13.2}, {"member": "ZrEtCl2 (X = Et)", "note": "ZrEtCl2 has 1 further Zr–C contact at a bonding distance (2.58 Å) and 1 further Zr–H contact at a bonding distance (2.15 Å).", "ωB97M-V": 14.8}, {"member": "ZrFCl2 (X = F)", "ωB97M-V": 10.5}, {"member": "ZrCl3 (X = Cl)", "ωB97M-V": 12.7}, {"member": "ZrCl2Br (X = Br)", "ωB97M-V": 13.8}, {"member": "ZrCl2I (X = I)", "ωB97M-V": 15.8}, {"member": "ZrCl2(NH2) (X = NH2, amido)", "ωB97M-V": 12.5}, {"member": "ZrCl2(NMe2) (X = NMe2, dimethylamido)", "ωB97M-V": 16.5}, {"member": "ZrCl2(NEtMe) (X = NEtMe, ethylmethylamido)", "ωB97M-V": 18.2}, {"member": "ZrCl2(NEt2) (X = NEt2, diethylamido)", "ωB97M-V": 19.9}, {"member": "ZrCl2(OH) (X = OH, hydroxo)", "ωB97M-V": 11.5}, {"member": "ZrCl2(OMe) (X = OMe, methoxo)", "ωB97M-V": 13.7}, {"member": "ZrCl2(OEt) (X = OEt, ethoxo)", "ωB97M-V": 15.6}, {"member": "ZrCl2(OiPr) (X = OiPr, isopropoxo)", "ωB97M-V": 17.4}, {"member": "ZrCl2(OtBu) (X = OtBu, tert-butoxo)", "ωB97M-V": 19.2}]}]}